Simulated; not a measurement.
{"formula": "Al7BN8", "space_group": "Cm", "property": "point defect", "of": {"defect": "N vacancy", "site": ["N", "2a", 0.4203, 0, 0.6709]}, "method": {"name": "r²SCAN supercell at one k-point, searched from several starting structures in PBEsol, corrected for its size, and set against HSE06's band edges, with the energies of the states that are stable or nearly so from a larger supercell of 240 atoms", "program": "VASP 6.6.1, with our DFT code for the band edges and the permittivity, and pydefect 0.10.1 for the correction", "known_error": "Seven anion vacancies' levels were 0.6 eV from measured ones on average; formation energies were 0.5 eV off for Schottky and Frenkel pairs, nearly all in halides, and a like calculation of neutral oxygen vacancies was 0.8 eV off; those tests had no larger supercell."}, "notes": ["The remaining notes are on the crystal's structure and ground state.", "The gap in r²SCAN is typically 20 to 30% too narrow, by our tests."], "caution": "Some of these results are doubtful; see the notes after them.", "values": {"host_band_gap_eV": 5.09, "stable_charges": [3, 2, 1, 0, -1], "transition_levels": [{"charges": "+3/+2", "above_valence_band_eV": 0.81, "below_conduction_band_eV": 4.28}, {"charges": "+2/+1", "above_valence_band_eV": 1.21, "below_conduction_band_eV": 3.87}, {"charges": "+1/0", "above_valence_band_eV": 4.17, "below_conduction_band_eV": 0.92}, {"charges": "0/-1", "above_valence_band_eV": 4.55, "below_conduction_band_eV": 0.54}], "formation_energy_with_fermi_level_at_valence_band_top_eV": {"+3": -3.49, "+2": -2.68, "+1": -1.47, "0": 2.7, "-1": 7.25, "-2": 12.37, "-3": 18.09}, "formation_energy_with_fermi_level_in_mid_gap_eV": 1.08, "growth_for_these_energies": {"favours_the_defect": "most", "chemical_potentials_from_elements_at_0_K_eV": {"N": -2.76}, "in_equilibrium_with": ["the phases into which the crystal would decompose, in its place", "elemental B", "solid AlN from the Materials Project"]}, "opposite_growth": {"chemical_potentials_from_elements_at_0_K_eV": {"N": -1.03}, "in_equilibrium_with": ["the phases into which the crystal would decompose, in its place", "N₂ gas at 1000 K and 1 bar"], "adds_to_formation_energy_eV": 1.73}, "unpaired_electrons": {"+3": 0, "+2": 1, "+1": 0, "0": 1, "-1": 0}, "capture_of_a_carrier": {"charge_before": 2, "captures": "electron", "zero_phonon_line_eV": 3.87, "relaxation_energy_eV": 1.12, "mean_phonon_energy_meV": 66, "huang_rhys_factor": 16.9, "classical_barrier_to_nonradiative_capture_eV": 1.69, "emission_peak_if_radiative_eV": 2.75, "emission_width_at_300_K_eV": 0.69}}, "structure": {"cell": {"a": 9.765, "b": 6.091, "c": 7.182, "beta": 132.7}, "sites": [["Al", "2a", 0, 0, 0], ["Al", "2a", 0.0951, 0, 0.6771], ["Al", "2a", 0.5158, 0, 0.004], ["Al", "4b", 0.2637, 0.2519, 0.5113], ["Al", "4b", 0.3422, 0.2446, 0.1726], ["B", "2a", 0.5887, 0, 0.6741], ["N", "2a", 0.3235, 0, 0.0039], ["N", "2a", 0.4203, 0, 0.6709], ["N", "2a", 0.7938, 0, 0.9766], ["N", "2a", 0.9055, 0, 0.6749], ["N", "4b", 0.0727, 0.2707, 0.5221], ["N", "4b", 0.1504, 0.2458, 0.1743]], "relaxed_in": "r²SCAN", "starting_structure": "an ordered model of a disordered alloy, made by putting other elements into a structure from the Materials Project or the Crystallography Open Database and relaxing it with the learned potential PET-OMat"}, "ground_state": {"method": "r²SCAN", "program": "our DFT code", "energy_above_hull_meV_per_atom": 136, "magnetic_order": "none"}, "notes_on_the_results": {"notes": ["Charges from +3 to −3 were calculated, in a supercell of 96 atoms whose images lie 9.8 Å apart. There, at one mean-value k-point, away from Γ, VASP relaxed 55 defect structures with PBEsol, and then, with r²SCAN, the best at each charge that the defect held. A relaxation stops, often at its first step in the second functional, once it is predicted to gain under 4 meV more in the first or 8 meV in the second, and that gain is counted. One that runs out of steps may have up to 50 meV left. The size correction (after Kumagai and Oba) uses a static permittivity of 8.9 to 9.6 by axis. Each of three sites of N had its own search through the charges. The numbers here are for the site N2, on which the defect costs least in r²SCAN, to within 0.1 eV, in mid-gap. Of the six sites that N has, only three were calculated.", "Aligned by the mean electrostatic potential, HSE06's valence-band top lies 0.67 eV below r²SCAN's, and its conduction-band bottom 0.06 eV above r²SCAN's, whose gap is 4.35 eV with the supercell's settings. Unless it is said below, a deep level stays put while those edges move, so its depth changes by that edge's shift.", "With r²SCAN, VASP also relaxed the states that are stable or nearly so in a larger supercell, of 240 atoms whose images lie 14.4 Å apart, and corrected them likewise. That changed their energies by −0.12 eV at +3, −0.06 eV at +2, −0.01 eV at +1, 0.00 eV at 0, +0.02 eV at −1 and +0.04 eV at −2. The results include those changes, while the structures, the relaxation that follows a capture and any other state's energy are the first cell's. Counting from the valence-band top, the first cell alone gave (+3/+2) at 0.75 eV; (+2/+1) at 1.16 eV; (+1/0) at 4.16 eV; (0/−1) at 4.52 eV.", "At a charge of +3, its nearest B (at first 1.63 Å away) moves about 0.55 Å outwards, and its 3 nearest Al (at first 1.90 Å away) move about 0.45 Å outwards. At a charge of +2, with one unpaired electron, its nearest B (at first 1.63 Å away) moves about 0.55 Å outwards, and its 3 nearest Al (at first 1.90 Å away) move about 0.2 Å outwards. At a charge of +1, its nearest B (at first 1.63 Å away) moves about 0.55 Å outwards, and its 3 nearest Al (at first 1.90 Å away) move by under 0.05 Å on average. At a charge of 0, with one unpaired electron and 38% of the atoms' spin on one B and two N, its nearest B (at first 1.63 Å away) moves about 0.4 Å outwards, and its 3 nearest Al (at first 1.90 Å away) move about 0.05 Å inwards. At a charge of −1, its nearest B (at first 1.63 Å away) moves about 0.35 Å outwards, and its 3 nearest Al (at first 1.90 Å away) move about 0.05 Å inwards.", "These energies put the crystal 136 meV per atom above its competing phases of other formulas, so it is taken as level with them, which narrows the chemical potentials' range or fixes them.", "At a charge of +2 the defect can capture an electron from the conduction-band bottom, which frees 3.87 eV. The atoms then move, by 1.8 amu^½ Å in mass-weighted distance, and give 1.12 eV to phonons, so the emission peaks at 2.75 eV. Of that relaxation, 0.24 eV is the correction for the cell's size, mostly for the ions' polarisation beyond it. The motion and its forces are only those within the cell. By the forces that set off that motion, the phonons' mean energy is 66 meV, and so the Huang–Rhys factor is 17. That makes the band 0.64 eV wide at half its height in the cold, and 0.69 eV at 300 K. The two states' parabolas cross 1.7 eV up, which is the classical barrier to capture without light. Any error in HSE06's gap passes into these energies. Stiff modes rule the phonons' mean energy, so the Huang–Rhys factor is a lower bound. The electron is taken from its band's edge, though by this method it first traps itself in this crystal, by perhaps 0.32 eV, which would lower the zero-phonon line by as much. In our tests in GaN, this method's emission peaks were 0.15 to 0.9 eV too low.", "The levels on the other sites are only for information, and are from r²SCAN's energies in the first supercell, counted from HSE06's valence-band top. On N6 it costs 0.88 eV more in mid-gap, and has (+3/+2) at 0.60 eV; (+2/+1) at 0.81 eV; (+1/0) at 3.79 eV; (0/−1) at 4.30 eV. On N4 it costs 0.80 eV more in mid-gap, and has (+3/+2) at 0.02 eV; (+2/+1) at 0.49 eV; (+1/0) at 4.14 eV; (0/−1) at 4.74 eV; (−1/−2) at 4.86 eV.", "N₂ is taken as no richer than at 1000 K and 1 bar, and all else is at 0 K. With the Fermi level less than 1.47 eV above the valence-band top its energy is below zero, so it would form until it had pushed the Fermi level back. No growth is in equilibrium with so unstable a crystal. Its own atoms' chemical potentials are on average 0.14 eV higher than those that are used, and one element's may be several times that, which would shift the formation energies, but not the levels.", "The size correction reaches 1.9 eV in the first supercell, so the energy at a charge of +3 and −3 is less sure. An element's sites are numbered in the order in which the structure lists them. HSE06 often makes so wide a gap too narrow, by a few tenths of an eV or, in the widest, by over 2 eV, so levels may lie further from one edge or both than is given, and one just inside the true gap may be missed. The edges' error also passes into the formation energies of charged states, and of those with a shallow or localised carrier."]}, "run_times": {"this_property": ["Our DFT code, r²SCAN single point (16 atoms, 4×4×4 k-mesh): 10 s on 4 vCPUs (AMD EPYC).", "Our DFT code, HSE06 single point (16 atoms, 32 k-points): 18 s on 16 vCPUs (AMD EPYC).", "Our DFT code, r²SCAN single point with band energies (16 atoms, 108 k-points, bands at 4 k-points): 11 s on 4 vCPUs (AMD EPYC).", "Our DFT code, r²SCAN DFPT Γ-point phonons, permittivity and Born charges with their ground state (16 atoms, 4×4×4 k-mesh, further k-points of its own for the field's response): 24 s on 16 vCPUs (AMD EPYC).", "pydefect, finite-size charge corrections, 72 runs: 2 to 3 s each on 4 vCPUs (AMD EPYC), summing to 2.6 min.", "Its runs, timed or not, include those on the perfect crystal, and any on an element, but not those behind its hull of competing phases."]}}